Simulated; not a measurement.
{"formula": "Ca5Sn2As6", "space_group": "Pbam", "property": "point defect", "of": {"defect": "Ca on Sn's site"}, "method": {"name": "r²SCAN+rVV10 supercell at one k-point, searched from several starting structures in PBEsol, corrected for its size, and set against HSE06's band edges", "program": "VASP 6.6.1, with our DFT code for the band edges and the permittivity, and pydefect 0.10.1 for the correction", "known_error": "This sort of defect wasn't checked systematically, but donors' levels deeper than 0.1 eV were 0.4 eV from measured ones on average, and anion vacancies' 0.6 eV, and localised holes were up to 0.8 eV too deep; formation energies were 0.5 eV off for Schottky and Frenkel pairs, nearly all in halides, and a like calculation of neutral oxygen vacancies was 0.8 eV off."}, "notes": ["Charges from 0 to −2 were calculated, in a supercell of 78 atoms whose images lie 11.8 Å apart. There, at one mean-value k-point, away from Γ, VASP relaxed nine defect structures with PBEsol, and then, with r²SCAN+rVV10, the best at each charge that the defect held. A relaxation stops, often at its first step in the second functional, once it is predicted to gain under 4 meV more in the first or 8 meV in the second, and that gain is counted. One that runs out of steps may have up to 50 meV left. The size correction (after Kumagai and Oba) uses a static permittivity of 18 to 21 by axis."], "caution": "Some of these results are doubtful; see the notes after them.", "structure": {"cell": {"a": 11.806, "b": 13.577, "c": 4.124}, "sites": [["Ca", "2a", 0, 0, 0], ["Ca", "4g", 0.1234, 0.2396, 0], ["Ca", "4g", 0.128, 0.5656, 0], ["Sn", "4h", 0.2141, 0.8927, 0.5], ["As", "4g", 0.1259, 0.7982, 0], ["As", "4h", 0.0674, 0.3877, 0.5], ["As", "4h", 0.1693, 0.0808, 0.5]], "relaxed_in": "r²SCAN+rVV10", "starting_structure": "a calculated one from the Materials Project"}, "values": {"host_band_gap_eV": 0.8, "stable_charges": [0, -1, -2], "further_charges_may_be_stable": true, "transition_levels": [{"charges": "0/-1", "above_valence_band_eV": 0.27, "below_conduction_band_eV": 0.53}, {"charges": "-1/-2", "above_valence_band_eV": 0.29, "below_conduction_band_eV": 0.51}], "formation_energy_with_fermi_level_at_valence_band_top_eV": {"0": 1.58, "-1": 1.85, "-2": 2.14}, "formation_energy_with_fermi_level_in_mid_gap_eV": 1.34, "growth_for_these_energies": {"favours_the_defect": "most", "chemical_potentials_from_elements_at_0_K_eV": {"Ca": -1.96, "Sn": -0.08}, "in_equilibrium_with": ["solid CaAs from the Materials Project", "solid Ca₅As₄ (structure by analogy)"]}, "opposite_growth": {"chemical_potentials_from_elements_at_0_K_eV": {"Ca": -2.58, "Sn": -0.23}, "in_equilibrium_with": ["solid CaSn₂As₂ (structure by analogy)", "solid CaAs₃ from the Materials Project"], "adds_to_formation_energy_eV": 0.48}, "unpaired_electrons": {"0": 0, "-1": 1, "-2": 0}}, "ground_state": {"method": "r²SCAN+rVV10", "program": "our DFT code", "energy_above_hull_meV_per_atom": 0, "magnetic_order": "none"}, "notes_on_the_results": {"notes": ["Aligned by the mean electrostatic potential, HSE06's valence-band top lies 0.14 eV below r²SCAN+rVV10's, and its conduction-band bottom 0.13 eV above r²SCAN+rVV10's, whose gap is 0.53 eV with the supercell's settings. These values leave out spin–orbit coupling, which hardly changes the ground state's gap. Unless it is said below, a deep level stays put while those edges move, so its depth changes by that edge's shift.", "At the level (−1/−2) the hole is localised on a pair of As that were 3.51 Å apart. Its energy is taken from the orbital that it empties, in the distorted cell with that orbital filled, since r²SCAN would spread it out, and moves with the valence-band top from r²SCAN to HSE06. In our tests holes that spread this far over their neighbours came out 0.2 to 0.3 eV too deep in a cell of the usual size. So this acceptor may really be shallow.", "At a charge of −2, it has 4 As at 2.78 Å, where Sn had 4 As at 2.58 to 2.64 Å. At a charge of 0, it has 4 As at 2.73 to 2.91 Å, where Sn had 4 As at 2.58 to 2.64 Å, and one As atom has moved 0.7 Å away from the defect's site, and two As have formed a bond of 2.52 Å. At a charge of −1 the defect has the localised hole. It is shared by two As, which close from 3.51 to 3.13 Å and hold 28% and 22% of its orbital.", "The following capture's numbers are only for information, and aren't settled, since the carrier is loosely trapped, and in GaN such a one's emission came out 0.8 eV too low. At a charge of −1 the defect can capture an electron from the conduction-band bottom, which frees 0.51 eV. The atoms then move, by 3.0 amu^½ Å in mass-weighted distance, and give 0.31 eV to phonons, so the emission peaks at 0.20 eV. Of that relaxation, 0.05 eV is the correction for the cell's size, mostly for the ions' polarisation beyond it. The motion and its forces are only those within the cell. By the forces that set off that motion, the phonons' mean energy is 19 meV, and so the Huang–Rhys factor is 16. That makes the band 0.18 eV wide at half its height in the cold, and 0.31 eV at 300 K. The two states' parabolas cross 0.03 eV up, which is the classical barrier to capture without light. Any error in HSE06's gap passes into these energies.", "No run was made at a positive charge, since the search stops where PBEsol shows no level of the defect's own for more holes, so such a state isn't ruled out.", "The charge −1 is stable by only 0.01 eV, which is within this method's error, so it may not be stable at all. This Ca has no valence electron left to give once the defect's charge is −2, so at 0 the further holes are on the host's atoms. Only the nearest neighbours are listed, so longer bonds may be left out.", "The remaining notes are on the crystal's structure and ground state.", "At its size, the gap in r²SCAN+rVV10 is typically 20 to 40% too narrow, by our tests, and can be under half the real one."]}, "run_times": {"this_property": ["Our DFT code, r²SCAN single point (26 atoms, 20 k-points): 49 s on 4 vCPUs (AMD EPYC).", "Our DFT code, r²SCAN single point (26 atoms, 72 k-points): 22 s on 16 vCPUs (AMD EPYC).", "Our DFT code, r²SCAN single point with band energies, 2 runs (26 atoms, 40 k-points): 20 s (bands at 21 k-points) and 45 s (bands at 75 k-points) on 16 vCPUs (AMD EPYC).", "Our DFT code, HSE06 single point with band energies (26 atoms, 24 k-points, bands at 7 k-points): 7.2 min on 32 vCPUs (AMD EPYC).", "Our DFT code, r²SCAN single point with band energies (26 atoms, 32 k-points, bands at 4 k-points): 47 s on 4 vCPUs (AMD EPYC).", "Our DFT code, r²SCAN DFPT Γ-point phonons, permittivity and Born charges with their ground state (26 atoms, 72 k-points, further k-points of its own for the field's response): 9.7 min on 16 vCPUs (AMD EPYC).", "pydefect, finite-size charge corrections, 11 runs: 2 to 5 s each on 4 vCPUs (AMD EPYC), summing to 28 s.", "Its runs, timed or not, include those on the perfect crystal, and any on an element, but not those behind its hull of competing phases."]}}